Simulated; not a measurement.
{"formula": "LuCu3Fe4O12", "space_group": "Im-3", "property": "dielectric response", "method": {"name": "r²SCAN+U (U = 2.5 eV on Fe) finite displacements for the vibrations and the Born charges, by forces and Berry phases, and HSE06 perturbation theory for the electronic permittivity, at 0 K, in its magnetic order", "program": "dft", "known_error": "In our tests of this method on magnetic insulators in which HSE06 gave a value, most of them with a U, the electronic permittivity was typically 5% from the measured one (12 crystals, whose mean errors reached 10%), and the static one typically 7% (15, many measured at room temperature, whose mean errors reached 21%)."}, "notes": ["Perturbation theory here doesn't take r²SCAN with spin, so the electronic permittivity is HSE06's, on the same structure.", "The indices and the reflectance, at normal incidence, hold well below the gap and above the vibrations, and the polarisability is by Clausius and Mossotti's relation.", "Tensors have x along a and y in the plane of a and b, and a Born tensor is that of the atom at its site's listed position, with a row for each direction of the field.", "The listed frequencies are harmonic, at Γ and transverse, with each degenerate set given once, and a negative one is imaginary. Stability away from Γ wasn't calculated.", "The remaining notes are on the crystal's structure and ground state.", "The measured crystal that matches it was made under high pressure, and may be only metastable at normal pressure.", "r²SCAN binds monovalent Cu in oxides too weakly against divalent Cu and the metal, by about 0.1 eV for each Cu atom in our test against measurement. So it makes Cu₂O unstable against CuO and Cu, though the real one is stable.", "In our tests on oxides, the gap in r²SCAN with a U missed measured ones by 0.5 eV on average, and was about as often too wide as too narrow.", "r²SCAN+U can choose the wrong magnetic order, or give one to a crystal that really has none."], "caution": "Some of these results are doubtful; see the notes after them.", "structure": {"cell": {"a": 7.351}, "sites": [["Lu", "2a", 0, 0, 0], ["Cu", "6b", 0, 0.5, 0.5], ["Fe", "8c", 0.25, 0.25, 0.25], ["O", "24g", 0, 0.1642, 0.3074]], "relaxed_in": "r²SCAN+U (U = 2.5 eV on Fe)", "starting_structure": "a measured one from the Crystallography Open Database"}, "values": {"static_permittivity": null, "electronic_permittivity": 7.86, "ionic_permittivity": null, "refractive_index": 2.8, "principal_refractive_indices": [2.804, 2.804, 2.804], "birefringence": 0.0, "reflectance_below_the_gap": 0.225, "electronic_polarisability_Å3_per_formula_unit": 33.0, "static_permittivity_tensor": null, "electronic_permittivity_tensor": [[7.86, 0, 0], [0, 7.86, 0], [0, 0, 7.86]], "born_charges_e": [{"site": "Lu", "mean": 4.24}, {"site": "Cu", "mean": 2.0, "tensor": [[3.34, 0, 0], [0, 1.21, 0], [0, 0, 1.45]]}, {"site": "Fe", "mean": 4.56, "tensor": [[4.56, -0.81, 0.3], [0.3, 4.56, -0.81], [-0.81, 0.3, 4.56]]}, {"site": "O", "mean": -2.37, "tensor": [[-3.07, 0, 0], [0, -1.74, 0.6], [0, 0.92, -2.3]]}], "infrared_active_frequencies_cm-1": [-17, 149, 168, 233, 270, 307, 333, 418, 504, 593, 614], "permittivity_that_each_adds": null, "other_optical_frequencies_cm-1": [164, 204, 208, 328, 448, 453, 486, 506, 525, 572, 599, 607], "highest_polar_longitudinal_frequency_cm-1": 660}, "ground_state": {"method": "r²SCAN+U", "program": "dft", "energy_above_hull_meV_per_atom": 43, "magnetic_order": "antiferromagnetic"}, "notes_on_the_results": {"notes": ["The static permittivity is too unsure to count as a result. A polar vibration, at 17i cm⁻¹, is too near zero to tell whether the crystal would distort, since for such a vibration a real frequency under 20 cm⁻¹ can't be told from an imaginary one. From the electrons and the real vibrations alone, the static permittivity would be 18.7. That leaves out a polar vibration that came out imaginary or at zero, so a real crystal's value may be far higher for a field along that vibration's dipole.", "The lowest optical vibration's kinetic energy is 66% Lu, 13% O, 11% Fe and 10% Cu, and the highest one's 89% O.", "Where the gap without exact exchange is narrow or closed, as it is here, HSE06's electronic permittivity can be far off.", "Whether it has a gap depends on its magnetic state, since it is a metal in at least one other that was tried.", "The structure's symmetry forbids piezoelectricity.", "For comparison, the crystal was relaxed again and calculated wholly in PBEsol, with a U of 3.5 eV on Fe. Its volume there is 0.7% smaller. Its gap on the k-mesh is then 0.63 eV. That gives a mean electronic permittivity of 16.23 and no firm static one, with the lowest vibration at 7 cm⁻¹. That relaxation, and any run in PBEsol with phonons or Berry phases, count in this record's times, but not in its values."]}, "run_times": {"this_property": ["r²SCAN+U finite-difference Γ-point phonons with their ground state (40 atoms, 54 k-points, spin-polarised): 8.4 min on 16 vCPUs (AMD EPYC).", "r²SCAN+U finite-difference Γ-point phonons with their ground state (40 atoms, 250 k-points, spin-polarised): 18 min on 32 vCPUs (AMD EPYC).", "r²SCAN+U single point with Berry-phase polarisation, 9 runs (40 atoms, 5×5×5 k-mesh, spin-polarised): 19 s to 3.0 min each on 16 vCPUs (AMD EPYC), summing to 18 min.", "HSE06 single point (40 atoms, 3×3×3 k-mesh, spin-polarised): 1.8 min on 16 vCPUs (AMD EPYC).", "HSE06 DFPT permittivity and Born charges with their ground state (40 atoms, 3×3×3 k-mesh, further k-points of its own for the field's response, spin-polarised): 16 min on 32 vCPUs (AMD EPYC).", "PBEsol+U single point (40 atoms, 3×3×3 k-mesh, spin-polarised): 17 s on 4 vCPUs (AMD EPYC).", "PBEsol+U single point, 2 runs (40 atoms, spin-polarised): 12 s (5×5×5 k-mesh) and 15 s (128 k-points) on 16 vCPUs (AMD EPYC).", "PBEsol+U relaxation (40 atoms, 54 k-points, spin-polarised, 5 steps): 19 s on 16 vCPUs (AMD EPYC).", "PBEsol+U single point with band energies, 2 runs (40 atoms, 5×5×5 k-mesh, spin-polarised): 21 s (bands at 19 k-points) and 31 s (bands at 37 k-points) on 16 vCPUs (AMD EPYC).", "PBEsol+U DFPT Γ-point phonons, permittivity and Born charges with their ground state (40 atoms, 5×5×5 k-mesh, further k-points of its own for the field's response, spin-polarised): 14 min on 16 vCPUs (AMD EPYC).", "PBEsol+U DFPT Γ-point phonons with their ground state (40 atoms, 432 k-points, spin-polarised): 30 min on 16 vCPUs (AMD EPYC).", "Together these used 38 vCPU-hours."]}}